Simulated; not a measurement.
{"formula": "Ag2CdGeTe2Se2", "space_group": "C2", "property": "point defect", "of": {"defect": "Li on Cd's site"}, "method": {"name": "HSE06 supercell at one k-point, with the atoms held where r²SCAN+rVV10 left them after a search in PBEsol, and corrected for its size", "program": "VASP 6.6.1, with our DFT code for the band gap and the permittivities, and pydefect 0.10.1 for the correction"}, "notes": ["Charges from +1 to −1 were calculated, in a supercell of 48 atoms whose images lie 11.5 Å apart. There, at one mean-value k-point, away from Γ, VASP relaxed eight defect structures with PBEsol, and then, with r²SCAN+rVV10, the best at each charge that the defect held. A relaxation stops, often at its first step in the second functional, once it is predicted to gain under 4 meV more in the first or 8 meV in the second, and that gain is counted. One that runs out of steps may have up to 50 meV left. The size correction (after Kumagai and Oba) uses a static permittivity of 11.1 to 12.1 by axis, from our DFT code's perturbation theory with r²SCAN. That functional gives this crystal a direct gap of only 0.35 eV, so the permittivity is a rough one, from a coarse k-mesh that avoids the points of high symmetry.", "Only the nearest neighbours are listed, so longer bonds may be left out.", "The remaining notes are on the crystal's structure and ground state.", "The ground state's two gaps alone don't show whether spin–orbit coupling has inverted the bands.", "r²SCAN+rVV10 puts Cu's and Ag's filled d levels too high, so such a compound's gap is typically 0.6 to 1.1 eV too narrow, and can close.", "With spin–orbit coupling a gap in r²SCAN+rVV10 is usually too narrow, unless the bands are inverted, so it needn't be nearer the real one than the gap without."], "caution": "Some of these results are doubtful; see the notes after them.", "structure": {"cell": {"a": 13.625, "b": 6.096, "c": 6.067, "beta": 115.02}, "sites": [["Ag", "4c", 0.2481, 0, 0.2837], ["Cd", "2a", 0, 0.5347, 0], ["Ge", "2b", 0, 0.0522, 0.5], ["Te", "4c", 0.1307, 0.7986, 0.8459], ["Se", "4c", 0.114, 0.2608, 0.3693]], "relaxed_in": "r²SCAN+rVV10", "starting_structure": "a calculated one from the Open Quantum Materials Database"}, "values": {"host_band_gap_eV": 0.8, "stable_charges": [0, -1], "transition_levels": [{"charges": "0/-1", "above_valence_band_eV": null, "below_conduction_band_eV": null}]}, "ground_state": {"method": "r²SCAN+rVV10", "program": "our DFT code", "energy_above_hull_meV_per_atom": 34, "magnetic_order": "none"}, "notes_on_the_results": {"notes": ["VASP then ran HSE06 on two of the defect's structures and on the perfect cell, with the atoms held. Those are the states that were stable in r²SCAN or might become so, and the hybrid hasn't tested any other charge. The valence-band top is the perfect cell's highest level, moved by r²SCAN's step from its k-point to the true top, and the gap of 0.8 eV is HSE06's by our DFT code. These values leave out spin–orbit coupling, which narrows the ground state's gap by 0.11 eV.", "A carrier is widely spread in the hybrid. In so small a cell its exchange with itself and the size correction then make its level too deep, so that isn't settled. In our tests such acceptors came out 0.15 to 0.35 eV deeper than measured.", "As the Fermi level rises through the gap, the defect's charge goes from 0 to −1. (0/−1) isn't settled, and came out 0.11 eV above the valence-band top and 0.69 eV below the conduction-band bottom. No positive state was found to be stable in the gap.", "Counting from the valence-band top, the study from r²SCAN+rVV10's energies, in the same gap, has (0/−1) shallow, about 0.054 eV from the valence-band top by a hydrogen-like model.", "At a charge of −1, it has 2 Se at 2.60 Å and 2 Te at 2.81 Å, where Cd had 2 Se at 2.70 Å and 2 Te at 2.84 Å. At a charge of 0, with one unpaired electron and 37% of the atoms' spin on four Te and two Se, it has 2 Se at 2.58 Å and 2 Te at 2.82 Å, where Cd had 2 Se at 2.70 Å and 2 Te at 2.84 Å.", "At a charge of 0 a carrier has a wide orbital, which in so small a cell gains up to 0.10 eV too much by exchange with itself, so it may be bound that much less."], "on_the_method": {"known_error": "Only two deep acceptors' levels were checked, which were 0.06 and 0.13 eV deeper than measured."}}, "run_times": {"this_property": ["Our DFT code, r²SCAN single point, 2 runs (8 atoms): 8 s (48 k-points) and 28 s (180 k-points) on 4 vCPUs (Intel Xeon 6975P-C).", "Our DFT code, r²SCAN single point with band energies, 2 runs (8 atoms, 96 k-points): 15 s (bands at 5 k-points) and 68 s (bands at 185 k-points) on 4 vCPUs (Intel Xeon 6975P-C).", "Our DFT code, HSE06 single point with band energies (8 atoms, 75 k-points, bands at 2 k-points): 2.5 min on 16 vCPUs (AMD EPYC).", "Our DFT code, HSE06 single point (8 atoms, 75 k-points): 2.0 min on 16 vCPUs (AMD EPYC).", "Our DFT code, r²SCAN single point with band energies (8 atoms, 75 k-points, bands at 4 k-points): 16 s on 4 vCPUs (AMD EPYC).", "Our DFT code, r²SCAN DFPT permittivity and Born charges with their ground state (8 atoms, 32 k-points): 2.2 min on 16 vCPUs (AMD EPYC).", "Our DFT code, r²SCAN DFPT Γ-point phonons with their ground state (8 atoms, 32 k-points): 26 s on 16 vCPUs (AMD EPYC).", "pydefect, finite-size charge corrections, 8 runs: 2 to 3 s each on 4 vCPUs, summing to 18 s.", "Its runs, timed or not, include those on the perfect crystal, and the semilocal search for the defect's structures."]}}